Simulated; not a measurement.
{"formula": "Hg", "space_group": "P6/mmm", "property": "plasma frequency and Fermi velocity", "method": {"name": "r²SCAN", "program": "The DFT code and BoltzTraP2 26.3.1", "known_error": "In our tests on 28 metals, its plasma frequencies missed the measured ones by 13% in the median and were mostly too high, most of all in the magnets Fe and FeSn, at 1.7 and 2.6 times the measured."}, "notes": ["BoltzTraP2 interpolated the bands from 209 irreducible k-points. The sums over the Fermi surface are at 300 K, without spin–orbit coupling. The plasma frequency is Drude's, unscreened. All electrons are taken to have one mean free path λ, which isn't calculated. Correlations that make electrons heavier are left out."], "structure": {"cell": {"a": 5.439, "c": 3.169}, "sites": [["Hg", "1a", 0, 0, 0], ["Hg", "2d", "1/3", "2/3", 0.5]], "relaxed_in": "r²SCAN", "starting_structure": "a calculated one from the Materials Project"}, "values": {"plasma_frequency_eV": 4.34, "rms_fermi_velocity_1e5_m_per_s": 11.4, "resistivity_times_mean_free_path_1e-16_ohm_m2": 31.1, "lowest_plasma_frequency_eV": 3.48, "highest_plasma_frequency_eV": 4.72, "resistivity_times_mean_free_path_along_best_axis_1e-16_ohm_m2": 27.7, "resistivity_times_mean_free_path_along_worst_axis_1e-16_ohm_m2": 41.2}, "ground_state": {"method": "r²SCAN", "program": "dft", "energy_above_hull_meV_per_atom": 0, "magnetic_order": "none"}, "notes_on_the_results": {"notes": ["The plasma frequency is 4.72 eV in the ab plane and 3.48 along c, with a root mean square of 4.34.", "The resistivity times λ is 27.7 × 10⁻¹⁶ Ω m² in the ab plane and 41.2 along c, with a harmonic mean of 31.1."]}, "run_times": {"this_property": ["r²SCAN single point with band energies, 3 runs (3 atoms, 588 k-points): from 7 s (bands at 209 k-points) to 8 s (bands at 96 k-points) on 4 vCPUs (AMD EPYC), summing to 22 s.", "BoltzTraP2, band interpolation and Boltzmann transport, 2 runs (3 atoms, 2 bands): 5 s (96 irreducible k-points) and 5 s (209 irreducible k-points) on 4 vCPUs (Intel Xeon).", "Together these used 2.1 vCPU-minutes."]}}